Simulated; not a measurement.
{"material": "amorphous SiO₂/largely crystalline HfO₂ with an oxide layer of 75% P and 25% Ta", "family": "dipole layers between amorphous silica and largely crystalline hafnia", "design": {"dopant": "Ta", "codopant": "P", "share": 75}, "added_cations_1e14_per_cm2": {"P": 5.44, "Ta": 1.81}, "method": "Learned potentials made this structure. NEP89 quenched the two films, and PET-MAD relaxed them, and then, with every mass set to 25 u, melted the middle of the stack at 5000 K, held it at 3200 K for 4.5 ps, cooled it to 1400 K in 9 ps and then to 100 K, and relaxed it. r²SCAN at 500 eV (PAW, Γ point, dipole correction) then relaxed it for up to 12 steps, towards 0.12 eV/Å. Atoms tagged 0 stayed where the potentials put them, and those tagged 2 moved as one body. The undoped stacks' and crystalline oxides' values were calculated beforehand in the DFT code, with the same PAW files. A threshold shift is the vacuum step of a blank, which is the same stack with a layer of HfO₂, less this stack's. In trials with P alone, no chain of bonds joined the silica to the hafnia in 3 of 16 cells. The shift of such a cell is that of two separate faces with the oxide between them, and not of a bonded gate stack.", "check_against_measurements": "This method missed its check: for six elements, differences between mean shifts were 0.32 V off, where 0.25 was allowed and predicting no change gives 0.44. That supports a large change's direction, and not its size. The other quantities are unchecked.", "limits": "There is no silicon channel, gate metal or fixed charge, and the layer was put at the interface by hand. The potentials have no explicit long-range electrostatics. PET-MAD's energies favour large dipoles more than r²SCAN's do, so it probably exaggerates differences between layers. The slab's free faces can set its gap. The melt's height is fixed by an assumed volume for each oxide, which the added thickness mostly repeats.", "note": "This is one small glass. Its step scatters from glass to glass by 0.6 to 1.2 V, depending on the layer, so only the mean of many is a prediction. A state's shares are as the DFT code divides it among the atoms, and another division would give other shares.", "zero_of_the_shifts": "The blank only adds HfO₂ to HfO₂, which should shift nothing, yet its vacuum step lies 0.26 ± 0.05 V from that of the stack with no layer, for an unknown cause. So the zero of these shifts is unsure by about that much, and those from the blank were mostly more negative than the measured ones.", "r2SCAN": {"vacuum_step_hafnia_less_silica_eV": -1.423, "slab_gap_eV": 3.714, "highest_filled_state_shares": {"Si": 0.0, "O": 0.94, "Hf": 0.06, "P": 0.0, "Ta": 0.0}, "lowest_empty_state_shares": {"Si": 0.0, "O": 0.35, "Hf": 0.13, "P": 0.01, "Ta": 0.51}, "threshold_shift_V": -0.27, "largest_force_left_eV_per_angstrom": 0.096, "dopants": {"P": {"effective_coordination_number": 3.88, "oxygen_bond_angstrom": 1.535, "share_of_its_oxygens_on_Si": 0.43, "share_of_its_oxygens_on_Hf": 0.35}, "Ta": {"effective_coordination_number": 5.6, "oxygen_bond_angstrom": 1.972, "share_of_its_oxygens_on_Si": 0.09, "share_of_its_oxygens_on_Hf": 0.64}}, "Si_O_Si_bridges": 42, "oxygens_on_one_Si": 12, "O_O_bonds": 0}, "structure_from_the_learned_potentials": {"cell_angstrom": [10.5, 10.5, 30.0], "elements": "Si O O O O O Si O O O O O Si Si O Si O O O Si O O O Si O Si Si Si O O Si Si O Si Si Si O O O Si Si O Si O O Si O O O O O Si O Si O O O O Si O Si O Si O O O O O O O O O O O O O O O Hf Hf O O O O O Hf Hf Hf Hf O O O O O O O Hf O Hf Hf O Hf O Hf Hf O O O O O Hf O O O O O O Hf O O O Hf O O Hf Hf O Hf O O Hf O Hf Hf O Hf O O O O O O Hf Hf O O O P O P O P O O P O P O O O O O O O Ta O Ta O O O O P", "tags": "1101111100111111100001001000011101100010000010000010101010100010111001111112221212212121112122112122222122211121121221121211111222122122111222111111111111111111111111111111", "positions_angstrom": [[10.476, 2.984, 11.254], [1.822, 2.434, 13.858], [5.498, 1.942, 7.704], [5.706, 7.452, 11.82], [7.586, 1.014, 16.019], [3.791, 7.926, 9.845], [2.659, 6.869, 9.367], [9.976, 2.367, 12.668], [8.62, 5.064, 6.605], [3.021, 6.167, 7.911], [3.768, 1.757, 12.26], [9.795, 0.008, 17.333], [5.132, 8.432, 10.594], [8.472, 10.17, 16.363], [6.129, 5.336, 13.745], [0.221, 7.239, 12.184], [7.72, 5.814, 11.816], [2.45, 4.68, 5.702], [6.457, 4.384, 7.934], [3.416, 8.642, 6.166], [3.221, 0.674, 7.344], [8.244, 5.822, 9.163], [1.993, 8.897, 6.962], [6.089, 3.212, 6.882], [0.991, 5.904, 12.665], [8.752, 9.887, 7.227], [2.376, 6.126, 6.396], [6.188, 8.374, 7.717], [5.011, 3.895, 5.879], [3.916, 1.436, 9.773], [2.593, 5.772, 12.34], [3.704, 0.597, 11.132], [9.232, 0.253, 5.927], [8.842, 5.677, 10.637], [0.42, 1.596, 13.762], [0.744, 7.982, 7.488], [3.233, 3.182, 7.697], [9.786, 8.64, 7.399], [1.224, 7.577, 9.021], [7.53, 5.58, 7.721], [8.826, 3.444, 6.506], [0.48, 1.343, 7.545], [0.002, 1.269, 5.985], [3.533, 9.895, 5.135], [2.64, 5.922, 10.705], [3.462, 3.5, 6.098], [7.404, 2.807, 6.035], [4.726, 8.61, 7.099], [8.807, 0.345, 8.546], [3.287, 2.171, 5.191], [7.396, 7.611, 13.911], [3.953, 1.818, 8.246], [1.592, 3.156, 11.352], [2.821, 0.724, 5.738], [3.305, 4.378, 12.765], [9.991, 2.781, 5.578], [9.262, 7.195, 15.653], [9.069, 2.975, 8.048], [6.702, 6.586, 12.779], [6.768, 6.92, 7.299], [9.789, 1.638, 8.605], [0.836, 6.633, 6.558], [2.66, 2.909, 12.564], [7.237, 9.408, 7.053], [4.787, 9.896, 11.238], [10.293, 1.938, 10.068], [9.638, 4.304, 10.881], [3.229, 7.18, 5.485], [1.272, 0.677, 5.224], [9.846, 6.914, 10.893], [1.34, 8.41, 12.011], [6.195, 8.526, 9.358], [4.796, 9.782, 18.498], [5.942, 8.974, 20.646], [10.255, 2.692, 18.714], [9.97, 5.355, 24.815], [1.913, 5.361, 24.855], [7.481, 3.613, 23.047], [0.126, 2.89, 16.757], [0.765, 0.105, 24.435], [7.914, 3.962, 19.27], [10.008, 3.604, 22.858], [1.914, 8.854, 24.855], [7.595, 10.219, 18.941], [4.715, 5.367, 24.796], [1.208, 0.038, 21.044], [3.346, 8.86, 23.32], [1.95, 2.564, 19.321], [5.356, 6.65, 20.858], [5.835, 1.374, 20.439], [4.716, 1.866, 24.798], [2.366, 6.024, 17.688], [10.007, 7.107, 22.859], [4.756, 7.112, 22.838], [0.583, 1.84, 20.914], [5.689, 4.987, 18.16], [8.598, 5.362, 23.343], [0.164, 4.778, 16.315], [8.598, 1.863, 23.342], [0.766, 7.107, 24.437], [7.483, 7.114, 23.047], [6.006, 0.115, 24.43], [4.715, 8.864, 24.794], [0.517, 6.618, 16.755], [0.767, 3.606, 24.437], [2.227, 0.107, 23.037], [4.755, 3.61, 22.842], [2.966, 9.155, 21.169], [1.486, 0.288, 18.758], [6.04, 4.882, 20.852], [6.008, 3.614, 24.43], [3.546, 5.68, 21.286], [1.119, 4.304, 20.086], [7.155, 5.364, 24.859], [2.953, 1.245, 20.746], [2.23, 3.61, 23.04], [9.97, 8.863, 24.814], [7.514, 0.146, 20.804], [8.432, 3.223, 16.787], [1.917, 1.856, 24.854], [9.532, 6.465, 18.413], [6.008, 7.114, 24.427], [9.052, 5.393, 21.164], [4.768, 4.877, 15.778], [9.495, 7.197, 20.459], [9.628, 3.454, 20.49], [1.962, 2.654, 17.36], [3.347, 1.859, 23.323], [7.158, 1.866, 24.865], [7.479, 0.116, 23.048], [5.706, 3.384, 19.572], [7.155, 8.866, 24.86], [3.346, 5.362, 23.322], [4.4, 10.345, 20.384], [2.227, 7.11, 23.035], [8.597, 8.865, 23.341], [8.552, 8.868, 21.296], [3.744, 3.537, 19.415], [3.807, 7.259, 15.743], [4.754, 0.113, 22.841], [9.975, 1.856, 24.811], [10.006, 0.103, 22.856], [2.286, 5.89, 19.811], [7.713, 5.506, 18.084], [3.015, 9.185, 14.3], [8.841, 9.529, 14.857], [5.771, 7.418, 17.234], [7.182, 2.44, 16.515], [8.495, 1.84, 21.205], [8.796, 8.011, 14.494], [4.184, 6.895, 19.2], [0.892, 9.912, 11.734], [1.48, 7.249, 15.075], [10.176, 9.927, 10.935], [6.163, 4.747, 15.202], [10.28, 9.497, 19.692], [0.37, 9.816, 18.294], [9.719, 7.867, 13.292], [6.186, 2.36, 17.631], [0.844, 8.592, 17.567], [3.298, 6.866, 13.324], [7.168, 7.085, 19.422], [2.183, 0.002, 11.076], [6.503, 3.171, 15.198], [6.388, 8.778, 18.496], [7.253, 5.428, 15.994], [4.352, 6.214, 17.294], [0.94, 7.158, 20.343], [10.29, 1.586, 15.215], [7.537, 9.008, 16.901], [0.76, 0.101, 13.14], [2.876, 7.764, 14.606]]}, "structure_after_r2SCAN": {"cell_angstrom": [10.5, 10.5, 30.0], "elements": "Si O O O O O Si O O O O O Si Si O Si O O O Si O O O Si O Si Si Si O O Si Si O Si Si Si O O O Si Si O Si O O Si O O O O O Si O Si O O O O Si O Si O Si O O O O O O O O O O O O O O O Hf Hf O O O O O Hf Hf Hf Hf O O O O O O O Hf O Hf Hf O Hf O Hf Hf O O O O O Hf O O O O O O Hf O O O Hf O O Hf Hf O Hf O O Hf O Hf Hf O Hf O O O O O O Hf Hf O O O P O P O P O O P O P O O O O O O O Ta O Ta O O O O P", "tags": "1101111100111111100001001000011101100010000010000010101010100010111001111112221212212121112122112122222122211121121221121211111222122122111222111111111111111111111111111111", "positions_angstrom": [[10.428, 3.043, 11.214], [1.701, 2.454, 13.825], [5.498, 1.942, 7.704], [5.561, 7.467, 11.688], [7.304, 1.158, 15.731], [3.705, 8.012, 9.775], [2.631, 6.884, 9.348], [9.878, 2.438, 12.606], [8.62, 5.064, 6.605], [3.021, 6.167, 7.911], [3.692, 1.816, 12.266], [9.466, 0.108, 17.115], [5.041, 8.507, 10.525], [8.165, 10.316, 16.115], [5.927, 5.404, 13.518], [0.143, 7.306, 12.135], [7.663, 5.887, 11.741], [2.45, 4.68, 5.702], [6.457, 4.384, 7.934], [3.416, 8.642, 6.166], [3.221, 0.674, 7.344], [8.237, 5.86, 9.133], [1.993, 8.897, 6.962], [6.089, 3.212, 6.882], [0.906, 5.965, 12.616], [8.752, 9.887, 7.227], [2.376, 6.126, 6.396], [6.188, 8.374, 7.717], [5.011, 3.895, 5.879], [3.893, 1.488, 9.781], [2.514, 5.826, 12.323], [3.64, 0.657, 11.137], [9.232, 0.253, 5.927], [8.812, 5.728, 10.602], [0.296, 1.632, 13.684], [0.744, 7.982, 7.488], [3.233, 3.182, 7.697], [9.786, 8.64, 7.399], [1.188, 7.562, 9.014], [7.53, 5.58, 7.721], [8.826, 3.444, 6.506], [0.48, 1.343, 7.545], [0.002, 1.269, 5.985], [3.533, 9.895, 5.135], [2.638, 5.953, 10.693], [3.462, 3.5, 6.098], [7.404, 2.807, 6.035], [4.726, 8.61, 7.099], [8.807, 0.345, 8.546], [3.287, 2.171, 5.191], [7.216, 7.71, 13.728], [3.953, 1.818, 8.246], [1.538, 3.224, 11.339], [2.821, 0.724, 5.738], [3.198, 4.436, 12.8], [9.991, 2.781, 5.578], [9.017, 7.371, 15.509], [9.069, 2.975, 8.048], [6.574, 6.642, 12.627], [6.768, 6.92, 7.299], [9.789, 1.638, 8.605], [0.836, 6.633, 6.558], [2.577, 2.963, 12.57], [7.237, 9.408, 7.053], [4.713, 9.947, 11.217], [10.293, 1.966, 10.057], [9.595, 4.354, 10.836], [3.229, 7.18, 5.485], [1.272, 0.677, 5.224], [9.811, 6.963, 10.825], [1.264, 8.469, 11.958], [6.151, 8.581, 9.34], [4.477, 9.901, 18.204], [5.584, 9.146, 20.382], [9.974, 2.909, 18.457], [9.584, 5.497, 24.537], [1.527, 5.503, 24.576], [7.095, 3.755, 22.768], [-0.127, 3.084, 16.517], [0.379, 0.248, 24.156], [7.599, 4.136, 19.001], [9.622, 3.747, 22.579], [1.528, 8.997, 24.576], [7.277, 10.357, 18.676], [4.329, 5.509, 24.518], [0.858, 0.2, 20.785], [2.96, 9.002, 23.041], [1.658, 2.745, 19.094], [5.047, 6.802, 20.627], [5.486, 1.495, 20.168], [4.33, 2.009, 24.519], [2.082, 6.154, 17.464], [9.621, 7.249, 22.58], [4.37, 7.254, 22.559], [0.243, 2.004, 20.661], [5.374, 5.079, 17.932], [8.212, 5.505, 23.064], [-0.064, 4.952, 15.978], [8.212, 2.005, 23.063], [0.38, 7.25, 24.158], [7.098, 7.257, 22.768], [5.62, 0.257, 24.151], [4.329, 9.006, 24.515], [0.267, 6.762, 16.535], [0.381, 3.749, 24.158], [1.841, 0.249, 22.758], [4.369, 3.752, 22.563], [2.608, 9.31, 20.887], [1.159, 0.456, 18.512], [5.733, 5.044, 20.617], [5.622, 3.756, 24.151], [3.219, 5.831, 21.017], [0.825, 4.486, 19.86], [6.769, 5.507, 24.581], [2.616, 1.402, 20.517], [1.844, 3.752, 22.761], [9.585, 9.005, 24.535], [7.172, 0.297, 20.533], [8.182, 3.34, 16.505], [1.531, 1.998, 24.576], [9.25, 6.584, 18.164], [5.622, 7.257, 24.148], [8.716, 5.542, 20.897], [4.498, 5.07, 15.522], [9.155, 7.352, 20.211], [9.305, 3.617, 20.229], [1.7, 2.856, 17.139], [2.961, 2.002, 23.044], [6.772, 2.008, 24.586], [7.094, 0.258, 22.769], [5.424, 3.514, 19.351], [6.769, 9.008, 24.582], [2.96, 5.504, 23.043], [4.043, 10.489, 20.086], [1.841, 7.252, 22.756], [8.212, 9.008, 23.062], [8.19, 9.015, 21.027], [3.468, 3.663, 19.201], [3.576, 7.531, 15.665], [4.368, 0.255, 22.562], [9.589, 1.999, 24.532], [9.62, 0.245, 22.577], [1.951, 6.089, 19.574], [7.385, 5.711, 17.85], [2.887, 9.349, 14.072], [8.597, 9.671, 14.624], [5.622, 7.425, 17.044], [6.92, 2.571, 16.272], [8.136, 2.004, 20.918], [8.593, 8.149, 14.311], [3.898, 7.07, 18.958], [0.819, 9.961, 11.658], [1.278, 7.475, 14.885], [10.14, 9.953, 10.808], [5.9, 4.87, 14.986], [9.953, 9.642, 19.448], [0.065, 9.957, 18.058], [9.565, 7.958, 13.157], [5.948, 2.484, 17.406], [0.582, 8.742, 17.351], [3.187, 6.963, 13.276], [6.888, 7.261, 19.231], [2.117, 0.075, 11.046], [6.199, 3.296, 14.978], [6.074, 8.922, 18.234], [6.997, 5.54, 15.769], [4.083, 6.34, 17.099], [0.604, 7.338, 20.114], [10.11, 1.63, 15.106], [7.174, 9.178, 16.609], [0.619, 0.147, 13.052], [2.699, 7.954, 14.458]]}, "run_times": ["melt and quench of 2 cells with the learned potential PET-MAD, 64 runs (172 atoms): 2,113 to 5,304 s each on 4 vCPUs (AMD EPYC, Intel Xeon).", "r²SCAN relaxation, 128 runs (172 atoms): 117 to 1,075 s each on 16 vCPUs (AMD EPYC, Intel Xeon).", "HSE06 single point, 4 runs (172 atoms): 440 to 732 s each on 16 vCPUs (AMD EPYC, Intel Xeon)."]}